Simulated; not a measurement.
{"fragment": "NH", "formula": "HN", "face": "C49-TiSi₂(021)", "about": "Part of a network of reactions for the thermal atomic layer deposition of TiSi2 on itself. The slab was cut from the crystal at rev-vdW-DF2's lattice (a = 3.537, b = 13.585, c = 3.572 Å), and is 8.6 Å thick, with its lowest 56% of atoms held and Si outermost. In rev-vdW-DF2 it had the lowest surface energy, by only 0.1%, of 34 endings of 9 low-index faces that aren't polar, each in its smallest cell, at chemical potentials midway between those of the film's equilibria with its two neighbouring solids. In rev-vdW-DF2's tests of this slab with Cl, CO and an adatom, a finer k-mesh than the energies' moved an energy of adsorption by up to 0.010 eV (0.7%), a wider cell (where the site was the same) by 0.01 eV (0.8%), and more held layers by 0.04 eV (3.3%), where the percentages are of those energies' mean size. By rev-vdW-DF2's static energies this ending would take up more Si even at the film's Si-poor limit, so a lone fragment here binds to a face that would probably be partly covered. The solid TiSi2 of a cycle's reactions is the usual form, against which this one's static energy is -0.015 eV an atom in rev-vdW-DF2. The film is taken to be this form of the crystal, though it may grow in another, or be amorphous.", "method": "Plane-wave PAW DFT. rev-vdW-DF2 made the structures and vibrations, from starts that learned potentials proposed, and r²SCAN+rVV10, optB88-vdW and RPBE are single points on those structures. optB88-vdW is close kin to rev-vdW-DF2, so their agreement shows little, and RPBE has no dispersion, so it binds large fragments too weakly. A star marks what is adsorbed. Each fragment is alone in its cell on a clean face, where a film that grows is crowded and rough. Energies are electronic, with no zero-point energy unless they say so. The slab is Ti30Si60, with its lowest 50 atoms held, in a cell of 1.36 nm² by 22.5 Å, with a dipole correction. Its k-mesh is 2×2 shifted for structures and 3×3 for energies, which are extrapolated from a Gaussian smearing of 0.2 eV. Each energy had a search for lower electronic states. rev-vdW-DF2's also tested for a magnet, and the other methods have spin only where it found one. Free molecules and solids were relaxed in rev-vdW-DF2 too, in cells and meshes of their own, and each method has one cutoff for them and the slab. Atoms count as bonded within 1.22 times the sum of their covalent radii plus 0.1 Å, and hollows of different stacking aren't told apart. Wavenumbers are with the slab held still, so by the reduced mass the stretch of a bond to one of its atoms is too low, by up to about half where that atom is much the lighter.", "search": "The learned potential PET-MAD relaxed 32 starts, which were made by docking it at random sites. It then tried 16 changes to the lowest. Another learned potential relaxed 48 more starts. DFT relaxed 3 of the proposed structures.", "known_errors": ["Against 9 binding energies of H, O and small molecules on Ru, Rh and Ir, derived from measurements, the mean absolute error was 0.33 eV (29% of the mean size) in rev-vdW-DF2, 0.49 (43%) in r²SCAN+rVV10, 0.33 (29%) in optB88-vdW and 0.29 (25%) in RPBE. In rev-vdW-DF2, all of them were too strong. RPBE's error is mostly that of NH₃ and two alkanes, which it binds too weakly or not at all. In rev-vdW-DF2, 7 differences between them of over 0.2 eV (0.61 on average) were 25% off, and 100% had the right sign. So rev-vdW-DF2 missed our pass mark (0.2 eV and 25%, with differences under 50% off and 85% right in sign). Trends between faces are barely tested. No measured case had a halogen, a precursor or a large ligand, or was on Mo or a compound.", "A random 75 early fragments were searched again, about three times as hard and from another seed. In rev-vdW-DF2 that found a state over 0.1 eV lower (3% of a mean formation energy) in 6 of them, by at most 0.8 eV. The larger ones among them had had about 50 to 65 starts on PET-MAD, where later ones have 112."], "formation_energy_eV": {"reaction": "NH3(g) → NH* + H2(g)", "rev-vdW-DF2": -0.88, "r²SCAN+rVV10": -0.83, "optB88-vdW": -0.94, "RPBE": -0.35, "range": "0.59 eV, 79% of their mean size (0.11 eV without RPBE)", "signs": "agree"}, "in_rev-vdW-DF2": {"bonded": "N to 1 Si and 2 Ti", "bonds_to_the_slab_Å": {"N1–Si(s)": [1.76], "N1–Ti(s)": [2.15, 2.16]}, "own_bonds_Å": {"N1–H2": 1.02}, "bader_charge_e": -1.29, "bader_charges_e": {"N1": -1.68, "H2": 0.39}, "work_function_eV": {"clean": 4.95, "with_it": 4.77}, "d_band_centre_of_the_bonded_atoms_when_clean_eV": 1.01, "largest_move_of_a_slab_atom_Å": 0.31, "wavenumbers_cm-1": "331 368 621 643 804 3432", "poses_and_their_eV_above_it_on_the_structures_mesh": [["N to 1 Si and 2 Ti", 0.0], ["N to 1 Si and 1 Ti", 0.35]], "structure_Å": "N1 0.00 0.00 0.39; H2 -0.28 -0.32 1.32; Ti(s) -1.42 0.88 -0.98; Ti(s) 1.07 -1.28 -0.98; Si(s) 1.14 1.31 0.10"}, "run_times": ["a search for a fragment's poses with the learned potential PET-MAD (92 atoms): 114 s on 16 vCPUs (AMD EPYC).", "relaxations with a learned potential, and not DFT (92 atoms): 6 s on one shared H100.", "rev-vdW-DF2 relaxation of a slab, 4 runs (90 to 92 atoms): 52 to 155 s each on 16 vCPUs (AMD EPYC, Intel Xeon).", "rev-vdW-DF2 single point on a slab, with a search for lower electronic states, 3 runs (90 to 92 atoms): 19 to 437 s each on 16 vCPUs (AMD EPYC, Intel Xeon).", "r²SCAN+rVV10 single point on a slab, with a search for lower electronic states, 2 runs (90 to 92 atoms): 130 to 239 s each on 16 vCPUs (AMD EPYC, Intel Xeon).", "optB88-vdW single point on a slab, with a search for lower electronic states, 2 runs (90 to 92 atoms): 46 to 71 s each on 16 vCPUs (AMD EPYC, Intel Xeon).", "RPBE single point on a slab, with a search for lower electronic states, 2 runs (90 to 92 atoms): 34 to 59 s each on 16 vCPUs (AMD EPYC, Intel Xeon).", "rev-vdW-DF2 force constants of an adsorbate by finite differences in the DFT code (92 atoms): 196 s on 16 vCPUs (AMD EPYC)."]}